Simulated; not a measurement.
{"material": "amorphous SiO₂/largely crystalline HfO₂ with an oxide layer of Mg", "family": "dipole layers between amorphous silica and largely crystalline hafnia", "design": {"dopant": "Mg", "codopant": null, "share": 50}, "added_cations_1e14_per_cm2": {"Mg": 7.26}, "method": "Learned potentials made this structure. NEP89 quenched the two films, and PET-MAD relaxed them, and then, with every mass set to 25 u, melted the middle of the stack at 5000 K, held it at 3200 K for 4.5 ps, cooled it to 1400 K in 9 ps and then to 100 K, and relaxed it. r²SCAN at 500 eV (PAW, Γ point, dipole correction) then relaxed it for up to 12 steps, towards 0.12 eV/Å. Atoms tagged 0 stayed where the potentials put them, and those tagged 2 moved as one body. A threshold shift is the vacuum step of a blank, which is the same stack with a layer of HfO₂, less this stack's.", "check_against_measurements": "This method missed its check: for six elements, differences between mean shifts were 0.32 V off, where 0.25 was allowed and predicting no change gives 0.44. That supports a large change's direction, and not its size. The other quantities are unchecked.", "limits": "There is no silicon channel, gate metal or fixed charge, and the layer was put at the interface by hand. The potentials have no explicit long-range electrostatics. PET-MAD's energies favour large dipoles more than r²SCAN's do, so it probably exaggerates differences between layers. The slab's free faces can set its gap.", "note": "This is one small glass. Its step scatters by about 0.8 V from glass to glass, so only the mean of many is a prediction. A state's shares are as the DFT code divides it among the atoms, and another division would give other shares.", "caution": "Some of these results are doubtful; see the notes after them.", "zero_of_the_shifts": "The blank only adds HfO₂ to HfO₂, which should shift nothing, yet its vacuum step lies 0.26 ± 0.05 V from that of the stack with no layer, for an unknown cause. So the zero of these shifts is unsure by about that much, and those from the blank were mostly more negative than the measured ones.", "threshold_shift_of_all_cells_V": {"mean": -0.404, "standard_error": 0.085, "cells": 128, "mean_from_the_stack_with_no_layer": -0.139}, "r2SCAN": {"vacuum_step_hafnia_less_silica_eV": -1.43, "slab_gap_eV": 3.658, "highest_filled_state_shares": {"O": 0.92, "Si": 0.01, "Hf": 0.0, "Mg": 0.07}, "lowest_empty_state_shares": {"O": 0.4, "Si": 0.0, "Hf": 0.59, "Mg": 0.01}, "threshold_shift_V": -0.095, "largest_force_left_eV_per_angstrom": 0.065, "dopants": {"Mg": {"effective_coordination_number": 3.98, "oxygen_bond_angstrom": 2.031, "share_of_its_oxygens_on_Si": 0.33, "share_of_its_oxygens_on_Hf": 0.74}}, "Si_O_Si_bridges": 41, "oxygens_on_one_Si": 14, "O_O_bonds": 0}, "structure_from_the_learned_potentials": {"cell_angstrom": [10.5, 10.5, 28.0], "elements": "O Si Si O O O Si O O O O Si O Si Si O Si Si O O O Si Si O O O O O O O O O Si O O O Si Si O O O Si O O O O Si O Si O Si O O O O Si O O Si Si O O Si Si O O Si O Si O O O Hf O O Hf O O Hf O O O Hf Hf Hf O O Hf O O Hf O O Hf O O O Hf O O O O O O Hf Hf O O O O O O O O O O O Hf Hf O O O O O O Hf Hf O O Hf O O Hf Hf Hf O O O O Hf O Hf Hf Hf Mg Mg O O O Mg Mg Mg O Mg Mg O O O Mg O", "tags": "1101111001111010111110111011011110010100000000110000011001111100100100001221221122211221221112221111111221112112122212211121221222112222211112211111111111111111", "positions_angstrom": [[1.661, 2.688, 9.473], [1.552, 7.946, 9.375], [0.545, 3.571, 8.786], [0.823, 3.023, 12.064], [10.392, 4.556, 9.842], [2.244, 5.561, 16.726], [4.144, 1.807, 11.32], [4.433, 6.752, 5.199], [5.133, 9.379, 5.695], [9.018, 9.715, 10.765], [4.84, 5.528, 9.404], [9.861, 5.961, 10.437], [8.48, 8.918, 13.412], [8.955, 9.348, 6.836], [2.676, 4.653, 15.353], [5.259, 4.156, 5.255], [9.718, 7.948, 13.966], [5.718, 10.006, 11.863], [0.231, 8.104, 12.689], [4.962, 1.695, 9.909], [7.066, 3.826, 12.696], [8.358, 6.497, 8.089], [1.779, 8.323, 12.294], [1.469, 4.38, 14.331], [4.728, 0.693, 12.343], [4.256, 7.725, 7.637], [8.49, 6.371, 9.702], [9.896, 5.66, 11.998], [6.817, 6.023, 8.013], [2.414, 9.25, 13.456], [9.216, 6.55, 14.44], [5.394, 5.732, 12.255], [5.99, 0.588, 9.322], [9.848, 2.943, 7.812], [9.446, 10.3, 8.05], [2.529, 6.84, 12.434], [4.066, 5.213, 5.633], [1.16, 2.012, 10.867], [5.896, 3.523, 7.666], [5.955, 1.586, 5.74], [10.474, 4.151, 5.523], [6.244, 3.152, 6.12], [1.408, 8.662, 7.873], [2.59, 8.597, 5.632], [10.284, 9.016, 5.91], [8.441, 7.936, 7.41], [5.897, 4.282, 11.689], [10.296, 1.266, 10.244], [6.064, 0.06, 6.354], [7.864, 3.404, 5.933], [1.165, 8.214, 6.34], [2.559, 4.74, 5.186], [1.379, 4.453, 7.689], [7.592, 0.994, 9.381], [2.58, 1.33, 11.284], [1.242, 4.994, 6.137], [0.971, 6.608, 6.169], [2.579, 6.702, 9.28], [8.641, 10.114, 12.3], [9.105, 0.349, 9.56], [5.752, 9.779, 10.255], [6.625, 4.158, 10.182], [9.262, 3.897, 6.598], [3.867, 6.323, 8.426], [1.938, 8.833, 10.715], [5.434, 0.229, 7.854], [4.122, 8.143, 6.038], [0.221, 7.204, 9.852], [6.134, 4.733, 8.727], [9.126, 5.378, 7.239], [7.634, 10.082, 6.197], [3.843, 5.244, 7.232], [3.786, 1.815, 17.112], [5.55, 7.622, 20.998], [5.549, 10.346, 20.804], [2.032, 10.051, 15.341], [9.049, 7.622, 20.996], [7.301, 5.136, 22.759], [0.476, 2.033, 17.362], [7.248, 6.326, 19.184], [9.052, 10.345, 20.805], [0.299, 2.695, 22.809], [9.05, 3.843, 22.386], [9.065, 5.237, 18.613], [8.89, 0.095, 15.272], [3.799, 5.136, 22.759], [9.048, 2.371, 20.996], [4.417, 7.065, 13.291], [3.799, 7.944, 22.811], [7.299, 2.694, 22.814], [9.028, 10.256, 18.74], [0.424, 6.193, 19.135], [0.503, 1.136, 15.329], [9.051, 9.092, 22.388], [0.3, 7.944, 22.81], [0.3, 10.387, 22.761], [7.568, 3.97, 18.213], [1.93, 4.874, 18.637], [5.762, 6.118, 16.993], [9.446, 0.729, 13.161], [2.261, 8.375, 16.533], [7.703, 9.157, 16.181], [4.839, 8.111, 15.082], [0.298, 5.137, 22.759], [2.05, 3.842, 22.386], [7.18, 7.629, 17.389], [3.76, 5.89, 18.942], [2.245, 2.967, 18.137], [7.299, 10.385, 22.761], [5.678, 0.801, 17.09], [3.859, 0.689, 19.074], [9.051, 5.096, 20.802], [1.994, 0.622, 17.21], [2.05, 10.345, 20.804], [5.55, 5.096, 20.803], [5.55, 2.371, 20.998], [9.086, 3.256, 14.368], [5.55, 3.843, 22.386], [7.299, 6.507, 21.285], [10.369, 8.866, 15.213], [7.442, 8.984, 18.863], [7.267, 1.034, 19.206], [2.05, 2.371, 20.996], [9.022, 1.081, 17.109], [3.8, 2.695, 22.812], [3.799, 1.256, 21.287], [5.701, 4.915, 18.62], [7.3, 7.944, 22.813], [2.049, 5.096, 20.803], [2.05, 9.092, 22.387], [10.45, 3.932, 17.885], [3.354, 3.256, 15.739], [0.299, 6.506, 21.285], [5.55, 9.093, 22.388], [0.298, 1.256, 21.286], [2.049, 7.623, 20.994], [3.8, 10.386, 22.762], [3.773, 0.423, 15.431], [7.145, 0.249, 12.198], [3.949, 7.184, 16.595], [5.09, 8.524, 17.738], [7.299, 1.257, 21.287], [3.799, 6.507, 21.285], [5.636, 10.188, 18.745], [1.786, 10.154, 18.866], [7.728, 2.189, 13.483], [7.17, 0.867, 14.809], [3.744, 5.818, 14.845], [5.097, 3.181, 17.964], [0.258, 7.733, 16.984], [7.005, 2.216, 17.625], [1.216, 5.01, 12.521], [0.189, 1.137, 19.154], [5.662, 10.12, 15.407], [0.283, 2.577, 13.919], [0.079, 9.136, 18.325], [8.996, 6.731, 17.275], [5.404, 8.625, 12.556], [8.675, 4.926, 13.505], [4.522, 3.321, 11.793]]}, "structure_after_r2SCAN": {"cell_angstrom": [10.5, 10.5, 28.0], "elements": "O Si Si O O O Si O O O O Si O Si Si O Si Si O O O Si Si O O O O O O O O O Si O O O Si Si O O O Si O O O O Si O Si O Si O O O O Si O O Si Si O O Si Si O O Si O Si O O O Hf O O Hf O O Hf O O O Hf Hf Hf O O Hf O O Hf O O Hf O O O Hf O O O O O O Hf Hf O O O O O O O O O O O Hf Hf O O O O O O Hf Hf O O Hf O O Hf Hf Hf O O O O Hf O Hf Hf Hf Mg Mg O O O Mg Mg Mg O Mg Mg O O O Mg O", "tags": "1101111001111010111110111011011110010100000000110000011001111100100100001221221122211221221112221111111221112112122212211121221222112222211112211111111111111111", "positions_angstrom": [[1.636, 2.637, 9.451], [1.551, 7.905, 9.346], [0.545, 3.571, 8.786], [0.81, 2.911, 12.042], [10.412, 4.54, 9.85], [2.512, 5.167, 16.684], [4.169, 1.721, 11.316], [4.433, 6.752, 5.199], [5.133, 9.379, 5.695], [9.027, 9.588, 10.707], [4.848, 5.538, 9.41], [9.863, 5.935, 10.438], [8.55, 8.632, 13.311], [8.955, 9.348, 6.836], [2.867, 4.305, 15.268], [5.259, 4.156, 5.255], [9.817, 7.703, 13.86], [5.73, 9.874, 11.832], [0.338, 7.912, 12.603], [4.979, 1.626, 9.91], [7.146, 3.571, 12.64], [8.358, 6.497, 8.089], [1.888, 8.129, 12.22], [1.608, 4.122, 14.29], [4.762, 0.581, 12.306], [4.256, 7.725, 7.637], [8.49, 6.345, 9.705], [9.892, 5.56, 11.987], [6.817, 6.023, 8.013], [2.561, 9.009, 13.385], [9.363, 6.311, 14.412], [5.59, 5.594, 12.248], [6.006, 0.528, 9.324], [9.848, 2.943, 7.812], [9.446, 10.3, 8.05], [2.611, 6.634, 12.344], [4.066, 5.213, 5.633], [1.17, 1.928, 10.836], [5.896, 3.523, 7.666], [5.955, 1.586, 5.74], [10.474, 4.151, 5.523], [6.244, 3.152, 6.12], [1.408, 8.662, 7.873], [2.59, 8.597, 5.632], [10.284, 9.016, 5.91], [8.441, 7.936, 7.41], [5.988, 4.12, 11.673], [10.308, 1.166, 10.256], [6.064, 0.06, 6.354], [7.864, 3.404, 5.933], [1.165, 8.214, 6.34], [2.559, 4.74, 5.186], [1.379, 4.453, 7.689], [7.6, 0.943, 9.42], [2.603, 1.266, 11.254], [1.242, 4.994, 6.137], [0.971, 6.608, 6.169], [2.541, 6.64, 9.229], [8.673, 9.89, 12.264], [9.107, 0.285, 9.567], [5.781, 9.691, 10.222], [6.645, 4.093, 10.145], [9.262, 3.897, 6.598], [3.867, 6.323, 8.426], [2.014, 8.743, 10.688], [5.434, 0.229, 7.854], [4.122, 8.143, 6.038], [0.215, 7.183, 9.844], [6.134, 4.733, 8.727], [9.126, 5.378, 7.239], [7.634, 10.082, 6.197], [3.843, 5.244, 7.232], [3.968, 1.426, 17.035], [5.744, 7.078, 20.928], [5.742, 9.802, 20.735], [2.177, 9.728, 15.281], [9.243, 7.078, 20.927], [7.495, 4.592, 22.69], [0.652, 1.618, 17.332], [7.441, 5.866, 19.097], [9.246, 9.801, 20.736], [0.492, 2.151, 22.74], [9.243, 3.299, 22.317], [9.256, 4.799, 18.523], [9.045, -0.196, 15.228], [3.992, 4.592, 22.69], [9.241, 1.827, 20.927], [4.503, 6.859, 13.226], [3.992, 7.4, 22.742], [7.493, 2.15, 22.745], [9.202, 9.799, 18.665], [0.605, 5.702, 19.097], [0.649, 0.852, 15.279], [9.244, 8.548, 22.318], [0.494, 7.4, 22.741], [0.494, 9.843, 22.692], [7.763, 3.519, 18.146], [2.133, 4.44, 18.576], [5.928, 5.701, 16.908], [9.516, 0.46, 13.139], [2.412, 7.981, 16.371], [7.897, 8.792, 16.136], [5.038, 7.764, 15.025], [0.492, 4.593, 22.69], [2.244, 3.298, 22.316], [7.368, 7.208, 17.293], [3.961, 5.428, 18.931], [2.439, 2.536, 18.093], [7.493, 9.841, 22.692], [5.831, 0.358, 17.039], [4.038, 0.237, 19.014], [9.245, 4.552, 20.732], [2.168, 0.211, 17.144], [2.244, 9.801, 20.735], [5.744, 4.552, 20.734], [5.744, 1.827, 20.929], [9.17, 3.027, 14.343], [5.744, 3.299, 22.317], [7.493, 5.963, 21.216], [10.503, 8.614, 15.094], [7.623, 8.516, 18.786], [7.45, 0.559, 19.129], [2.244, 1.827, 20.927], [9.2, 0.7, 17.085], [3.993, 2.151, 22.743], [3.993, 0.712, 21.218], [5.898, 4.483, 18.538], [7.494, 7.4, 22.744], [2.242, 4.552, 20.734], [2.244, 8.548, 22.318], [10.658, 3.524, 17.765], [3.513, 2.885, 15.642], [0.492, 5.962, 21.216], [5.744, 8.549, 22.318], [0.492, 0.712, 21.217], [2.243, 7.079, 20.925], [3.993, 9.842, 22.693], [3.938, 0.061, 15.358], [7.178, 0.039, 12.236], [4.125, 6.801, 16.509], [5.239, 8.082, 17.688], [7.492, 0.713, 21.218], [3.993, 5.963, 21.216], [5.808, 9.738, 18.676], [1.968, 9.701, 18.783], [7.802, 1.956, 13.498], [7.321, 0.601, 14.848], [3.896, 5.49, 14.722], [5.295, 2.761, 17.85], [0.384, 7.362, 16.784], [7.201, 1.765, 17.533], [1.229, 4.858, 12.515], [0.38, 0.658, 19.099], [5.834, 9.765, 15.331], [0.386, 2.38, 13.92], [0.251, 8.7, 18.186], [9.179, 6.31, 17.196], [5.393, 8.49, 12.509], [8.73, 4.692, 13.479], [4.57, 3.227, 11.8]]}, "notes_on_the_results": {"known_limit": "The melt's height was fixed by an assumed volume for each oxide, mostly near its crystal's, so the added thickness largely repeats that input, and says little about which volumes suit a glass. Also, the blank's own HfO₂ opens about two Si–O–Si bridges a cell, and leaves about four more oxygens on one Si, so a gain in bridges against the blank needn't mean that a layer makes any. "}, "run_times": ["melt and quench of 2 cells with the learned potential PET-MAD, 64 runs (160 atoms): 1,959 to 4,689 s each on 4 vCPUs (AMD EPYC, Intel Xeon).", "r²SCAN relaxation, 128 runs (160 atoms): 95 to 532 s each on 16 vCPUs (AMD EPYC, Intel Xeon).", "HSE06 single point, 4 runs (160 atoms): 400 to 609 s each on 16 vCPUs (AMD EPYC, Intel Xeon)."]}